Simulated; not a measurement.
{"film": "amorphous Ga–Zn oxide (Ga:Zn = 1:5)", "defect": "one added H", "method": "Plane-wave PAW DFT in VASP 6.6.1, with the potentials In_d, Ga_d_GW, Zn, O and H, at 450 eV, in a periodic amorphous cell of about 72 metal atoms, made self-consistent at the one k-point (¼, ¼, ¼). Each run begins with a rough one in PBEsol, which in a charged cell gives a BRMIX warning, as it starts from neutral atoms. Every run is a single point at a structure that r²SCAN relaxed in our DFT code, in a cell that a learned potential had quenched. A defect's structure is a minimum from a search about one site. It needn't be the lowest there, nor its charge the stable one. The cell has one defect for about 100 O, and a uniform background cancels any charge. Its O are matched to the perfect film's by the least movement, which also names any vacant site, and a distance from the defect is from the nearest of that site and its H. r²SCAN and LAK are meta-GGAs, and HSE06 is a screened hybrid. A hyperfine coupling, as ESR or ENDOR sees it, is between the cell's one unpaired electron and a nucleus, with the atoms at rest, scalar relativity and no spin–orbit coupling. It has an isotropic (Fermi contact) part and a dipolar one, and its principal values include both. The core's polarisation is included for O, and left out for the metals. The nuclear g-factors are 5.586 for ¹H, −0.758 for ¹⁷O, 1.231 for ¹¹⁵In, 1.344 for ⁶⁹Ga and 0.350 for ⁶⁷Zn, from PySCF's table. An atom's spin is that within its own sphere, so the atoms' spins add up to less than one, and H's small sphere holds only about 37% of a neutral H atom's. The spread is the share of the atoms over which the spin lies, by the participation ratio of their spins' sizes. The pattern's standard deviation is that in field of all the ESR lines together, resolved splittings included, from the couplings of all the cell's In, Ga and H, taken as those isotopes, over all directions, at a g of 2 and in a much greater field. It isn't one line's width, and where one nucleus gives most of it, ESR may see separate lines. In, Ga and Zn count as bonded to O within 2.65, 2.35 and 2.5 Å, and to H within 2.45, 2.2 and 2.25, and H to O within 1.3.", "film's_making": "The film is modelled by 7 cubic, periodic and stoichiometric cells of 150 atoms, with no surface and no hydrogen of their own. A learned potential cooled each from a melt, at 30 K/ps from 1,900 to 700 K, at no pressure. Most compositions were cooled more slowly, but those like this one then tend to crystallise. 1 more of this film's cells was dropped for beginning to crystallise. r²SCAN relaxed the cells to zero pressure, though a cube keeps a shear stress of about 1 GPa, and aged them: it put a vacancy (neutral, and +2) or a proton at each O, or a hydride beside each metal atom, relaxed, undid that and relaxed again, and kept any form that was over 0.04 eV lower with no O–O or metal–metal bond. A wider search can still find lower ones. A sputtered or ALD film isn't made so, and its structure may differ.", "known_errors": "Such a form is almost never the stable one, and many sites have none. Of about 2,100, 99% lay over the mean of the two neighbouring charges in HSE06, and a neutral H atom by 1.7 to 3.2 eV. In eight small radicals in r²SCAN, each element's largest principal values were on average within 3% of those of PySCF with all electrons. In another, whose spin lies in a p orbital of O, r²SCAN's isotropic part there was 50% too large, and HSE06's 4%. At a Zn with spin in its d shell, the core's term that is left out can exceed the isotropic coupling. In six defects' cells in r²SCAN, four k-points moved the largest isotropic coupling by at most 3%, though in three the gap closed, so a larger cell, which wasn't tried, might not hold the electron so. LAK's and HSE06's values are at r²SCAN's structure, and would differ at their own. No second code has repeated a film.", "lab_check": "Against the largest principal values at ten nuclei, of interstitial Zn in ZnSe, H in CaF₂, muonium in MgO and the radicals ZnH, GaO and InO, HSE06's median miss was 5%, with eight within 30%, which passes our bars of 15% and three quarters. r²SCAN's was 5%, and LAK's 6%. But the only Ga and In among them, in GaO and InO, were 46 and 68% too small in HSE06, 30 and 44% in r²SCAN, and 10 and 12% in LAK. We found no measured coupling of a vacancy, or in a film.", "series": "Hyperfine couplings: added H atoms in amorphous Ga–Zn oxide (Ga:Zn = 1:5)", "cell": {"name": "cell 4, site 141", "atoms_with_no_defect": "Ga12 Zn60 O78", "side_Å": 12.46, "film's_density_g/cm³": 5.27}, "charge": "0", "hydrogen_is": "H on metal", "about_this_form": ["This form is a minimum in r²SCAN, but not in HSE06. Relaxing it in HSE06 in our DFT code led to another structure, with a move of 2.0 Å and a formation energy about 1.5 eV lower. All values here, HSE06's included, are at r²SCAN's structure."], "electrons": "one fewer than O²⁻, OH⁻, H⁻ and H₂ need, as with a neutral H atom or a hole on O", "energy_over_the_mean_of_the_two_neighbouring_charges'_forms_(at_−1,_the_one_that_was_searched_as_H⁻_on_metal)_in_HSE06_in_dft,_which_is_positive_if_this_form_is_never_the_stable_one_eV": 2.51, "spin's_spread": {"r²SCAN": 0.115, "LAK": 0.117, "HSE06": 0.075}, "atom_with_the_most_spin_in_its_sphere": {"r²SCAN": "O 90", "LAK": "Zn 67", "HSE06": "H 150"}, "nuclei,_which_are_any_H_and_the_atoms_with_the_most_spin_or_contact_density": [{"nucleus": "¹H of atom 150", "neighbours_(and_how_many_O_each_metal_has)": "Zn at 1.59 Å (3 O), Zn at 1.72 Å (3 O); nearest O at 2.45 and 2.66 Å", "spin_in_s,_p_and_d": {"r²SCAN": "0.083 0.000 0.000", "LAK": "0.080 0.000 0.000", "HSE06": "0.132 0.000 0.000"}, "isotropic_coupling_MHz": {"r²SCAN": 322, "LAK": 308, "HSE06": 505}, "principal_values_MHz": {"r²SCAN": [320, 321, 324], "LAK": [306, 307, 310], "HSE06": [503, 505, 508]}}, {"nucleus": "¹⁷O of atom 90", "neighbours_(and_how_many_O_each_metal_has)": "Ga at 1.81 Å (4 O), Zn at 1.93 Å (3 O), Zn at 2.00 Å (5 O)", "from_the_defect_Å": 2.7, "in_the_perfect_film": "Ga at 1.79 Å (4 O), Zn at 1.90 Å (4 O), Zn at 2.00 Å (4 O)", "moved_from_there_Å": 0.37, "spin_in_s,_p_and_d": {"r²SCAN": "0.002 0.084 0.000", "LAK": "0.002 0.083 0.000", "HSE06": "0.003 0.111 0.000"}, "isotropic_coupling_MHz": {"r²SCAN": -15.2, "HSE06": -14.0}, "principal_values_MHz": {"r²SCAN": [0.7, 0.9, -47.1], "LAK": [-3.5, -3.8, -48.3], "HSE06": [7.1, 7.3, -56.5]}}, {"nucleus": "⁶⁷Zn of atom 67", "neighbours": "O at 1.88, 1.93 and 1.98 Å; H at 1.59 Å; nearest metal Ga at 2.97 Å", "from_the_defect_Å": 1.59, "in_the_perfect_film": "O at 1.90, 1.92, 1.98 and 2.34 Å; nearest metal Ga at 2.99 Å", "moved_from_there_Å": 0.18, "spin_in_s,_p_and_d": {"r²SCAN": "0.003 0.013 0.069", "LAK": "0.003 0.012 0.072", "HSE06": "0.002 0.019 0.074"}, "isotropic_coupling_MHz": {"r²SCAN": 13.4, "LAK": 12.1, "HSE06": 4.1}, "principal_values_MHz": {"r²SCAN": [2.5, 7.3, 30.3], "LAK": [0.8, 5.9, 29.4], "HSE06": [-4.1, -9.2, 25.7]}}, {"nucleus": "¹⁷O of atom 126", "neighbours_(and_how_many_O_each_metal_has)": "Ga at 1.85 Å (4 O), Zn at 1.90 Å (4 O), Zn at 1.92 Å (3 O)", "from_the_defect_Å": 2.45, "in_the_perfect_film": "Ga at 1.84 Å (4 O), Zn at 1.88 Å (4 O), Zn at 1.91 Å (4 O)", "moved_from_there_Å": 0.37, "spin_in_s,_p_and_d": {"r²SCAN": "0.002 0.068 0.000", "LAK": "0.002 0.068 0.000", "HSE06": "0.002 0.099 0.000"}, "isotropic_coupling_MHz": {"r²SCAN": -10.9, "HSE06": -10.8}, "principal_values_MHz": {"r²SCAN": [2.2, 2.3, -37.2], "LAK": [-1.4, -1.7, -38.4], "HSE06": [8.1, 8.4, -49.0]}}, {"nucleus": "⁶⁷Zn of atom 14", "neighbours": "O at 1.90, 1.92 and 1.98 Å; H at 1.72 Å; nearest metal Ga at 2.85 Å", "from_the_defect_Å": 1.72, "in_the_perfect_film": "O at 1.91, 1.92, 2.05 and 2.08 Å; nearest metal Ga at 2.77 Å", "moved_from_there_Å": 0.77, "spin_in_s,_p_and_d": {"r²SCAN": "-0.007 0.004 0.044", "LAK": "-0.007 0.003 0.045", "HSE06": "-0.011 0.006 0.048"}, "isotropic_coupling_MHz": {"r²SCAN": -30.9, "LAK": -29.5, "HSE06": -50.0}, "principal_values_MHz": {"r²SCAN": [-23.3, -28.5, -40.8], "LAK": [-22.0, -26.8, -39.6], "HSE06": [-39.9, -48.8, -61.5]}}, {"nucleus": "⁶⁷Zn of atom 60", "neighbours": "O at 1.89, 1.96, 2.06 and 2.15 Å; nearest metal Zn at 2.69 Å", "from_the_defect_Å": 4.09, "in_the_perfect_film": "O at 1.86, 1.93, 2.08 and 2.21 Å; nearest metal Zn at 2.71 Å", "moved_from_there_Å": 0.06, "spin_in_s,_p_and_d": {"r²SCAN": "-0.003 -0.001 0.018", "LAK": "-0.003 -0.002 0.018", "HSE06": "-0.002 -0.001 0.008"}, "isotropic_coupling_MHz": {"r²SCAN": -11.6, "LAK": -10.8, "HSE06": -9.6}, "principal_values_MHz": {"r²SCAN": [-9.3, -10.3, -15.3], "LAK": [-8.3, -9.4, -14.6], "HSE06": [-8.3, -9.2, -11.2]}}, {"nucleus": "⁶⁹Ga of atom 4", "neighbours": "O at 1.81, 1.84, 1.86 and 1.89 Å; nearest metal Zn at 2.83 Å", "from_the_defect_Å": 3.3, "in_the_perfect_film": "O at 1.79, 1.84, 1.87 and 1.89 Å; nearest metal Zn at 2.82 Å", "moved_from_there_Å": 0.07, "spin_in_s,_p_and_d": {"r²SCAN": "-0.001 -0.001 0.001", "LAK": "-0.001 -0.001 0.001", "HSE06": "-0.001 -0.002 0.001"}, "isotropic_coupling_MHz": {"r²SCAN": -18.7, "LAK": -23.1, "HSE06": -21.8}, "principal_values_MHz": {"r²SCAN": [-17.5, -19.1, -19.6], "LAK": [-21.7, -23.5, -24.0], "HSE06": [-20.7, -22.2, -22.6]}}], "ESR_pattern's_standard_deviation_mT": {"whole": {"r²SCAN": 5.9, "LAK": 5.7, "HSE06": 9.1}, "without_the_nucleus_that_adds_most": {"r²SCAN": 1.1, "LAK": 1.4, "HSE06": 1.3}}, "run_times": ["r²SCAN single point with spin, and hyperfine couplings, in VASP (151 atoms): 1,004 s on 16 vCPUs (Intel Xeon).", "LAK single point with spin, and hyperfine couplings, in VASP (151 atoms): 1,052 s on 16 vCPUs (Intel Xeon).", "HSE06 single point with spin, and hyperfine couplings, in VASP (151 atoms): 3,308 s on 32 vCPUs (Intel Xeon)."]}